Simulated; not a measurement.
{"title": "On Ru(0001) with an adatom, one Ru atom takes 2 hfac", "sort": "ligands on a metal's adatom", "process": "A model of a step in thermal atomic layer etching. Materials and reagents are varied systematically, so this pair needn't be a known or workable etch.", "surface": "Ru(0001) with an adatom. The reacting atom is the added Ru. It starts with 3 Ru as neighbours.", "notation": "Each energy is that of its equation's right side less the left, so it's negative where energy is released. What isn't in square brackets is a gas. hfac is hexafluoroacetylacetonate.", "series": [{"series": "On metals with an adatom, a metal atom takes 2 hfac", "what_changes": "the surface", "here": "Ru(0001) with an adatom"}, {"series": "On Ru(0001) with an adatom, one Ru atom takes 2 of an anionic ligand", "what_changes": "the ligand", "here": "hfac"}, {"series": "On Ru(0001) with an adatom, one Ru atom takes one hfac after another", "what_changes": "their number", "here": 2}], "method": {"slab": "The slab was cut from the crystal at r²SCAN+rVV10's lattice, with 3 atomic layers, of which the lowest is held at the bulk's places. One further atom sits where the crystal would go on. For this record DFT relaxed all but the 25 held atoms of the slab's 76 (Ru₇₆), in a periodic cell of 13.49 by 13.49 Å at 60° (1.57 nm²) that is 25 Å high.", "dft": "Plane-wave PAW DFT in our DFT code, with a cutoff of 570 eV (around which the plane waves fade out), a 3×3 mesh of k-points centred on Γ, Gaussian smearing of 0.1 eV and a dipole correction. Each gas is one molecule in a box, at the same cutoff. Structures were converged on r²SCAN+rVV10's own forces, to 0.03 eV/Å unless a doubt says otherwise, by our optimiser, in which a learned potential only chooses the next point. Each energy is then a single point with a search for lower electronic states, magnetic ones included. The values in rev-vdW-DF2 and RPBE are such single points on r²SCAN+rVV10's structures, and not those methods' own minima or saddles. RPBE has no dispersion term, so can put a state that dispersion binds, as it does a large adsorbed molecule, far too high.", "search": "Each changed surface was searched with the potential PET-MAD-S 1.6, learned from r²SCAN without spin, with D3(BJ) added, in 144 to 192 relaxations from random starts, short hot dynamics and ligands placed anew. The lowest forms were then annealed and ranked again by a second learned potential, for further starts. Only forms in which every ligand is whole and bonded to the reacting atom, and no other metal atom has moved by over 1.6 Å, were counted. Each ligand also had to be no more than 0.3 Å further from the adatom than from the terrace. Molecules' shapes and spins were searched with the learned potential OrbMol-v2. DFT relaxed the lowest one or few of each, and its own lowest is given. A lower form may exist.", "crystal": "The bulk crystal is Ru in the space group P6_3/mmc, relaxed in r²SCAN+rVV10, with a 20×20×11 mesh of k-points."}, "known_errors": ["This sort of step hasn't been checked against measurements on surfaces.", "A search with twice the effort and another seed led DFT to a form of one of the changed surfaces over 0.1 eV lower in 11 of 46 repeated cases (by up to 1.33 eV). Those repeats were made without any deeper search. On halides, slabs with 1.5 to 2.1 times the atoms changed 12 cases' energies by 0.076 eV on average (2.1% of their mean size), and by at most 0.22. VASP, on the same structures and where it found the same total moments, changed 26 cases' energies by 0.035 eV on average (1.3% of their mean size), and by at most 0.18. A finer k-mesh changed 24 cases' energies by 0.007 eV on average (0.2% of their mean size), and by at most 0.08.", "Molecules and crystals passed our check of the changes between like cases, against measured or tabulated enthalpies, which include the vibrations that these energies lack. r²SCAN+rVV10's mean errors, with their shares of the enthalpies' mean size, were 0.17 eV (5%) for 19 sublimations of halides, 0.10 eV (9%) for 13 gaseous dimers and adducts, 0.31 eV (33%) for 9 gas reactions that each exchange two to four F for Cl (half of it from InF₃ alone) and 0.33 eV (35%) for 4 reactions that form gaseous acetylacetonates. In the first two groups its values mostly lie above the enthalpies. On r²SCAN+rVV10's structures the four shares were 4, 8, 50 and 52% in HSE06-D3(BJ); 11, 10, 39 and 46% in rev-vdW-DF2; 43, 42, 41 and 53% in RPBE; 4, 5, 35 and 24% in ωB97M-V.", "Energies are electronic ones, extrapolated to no smearing, with no zero-point, thermal or entropy terms and no spin–orbit coupling. They hold for this slab and coverage, and the slab's size wasn't varied for this case.", "These are differences between minima. No barrier was calculated, nor any decomposition of the ligands, and each gas is the one written molecule, though some would condense or form larger ones."], "doubts": ["Some of these results are doubtful; see the notes after them."], "values": [{"quantity": "energy to take up the last ligand from its acid", "definition": "[the surface with 1 hfac on its Ru atom] + Hhfac → [the surface with 2 hfac on its Ru atom] + 0.5 H₂", "eV": {"r²SCAN+rVV10": -3.24, "rev-vdW-DF2": -2.59}}, {"quantity": "energy for the atom to leave with its ligands", "definition": "[the surface with 2 hfac on its Ru atom] → [the surface without its Ru atom] + Ru(hfac)₂", "eV": {"r²SCAN+rVV10": 5.7, "rev-vdW-DF2": 4.85, "RPBE": 0.22}, "agreement": "The 2 methods with dispersion agree on the sign, and span 0.85 eV, or 15% of r²SCAN+rVV10's value. RPBE, without dispersion, has the same sign as r²SCAN+rVV10."}, {"quantity": "energy of the whole removal from this site", "definition": "[the starting surface] + 2 Hhfac → [the surface without its Ru atom] + Ru(hfac)₂ + H₂", "eV": {"r²SCAN+rVV10": 0.29, "rev-vdW-DF2": 0.58, "RPBE": 0.57}, "agreement": "The 2 methods with dispersion agree on the sign, and span 0.29 eV, or 100% of r²SCAN+rVV10's value. RPBE, without dispersion, has the same sign as r²SCAN+rVV10."}, {"quantity": "energy of the whole removal from the bulk crystal", "definition": "[one Ru atom's share of the bulk crystal] + 2 Hhfac → Ru(hfac)₂ + H₂", "eV": {"r²SCAN+rVV10": 2.02, "rev-vdW-DF2": 2.31, "RPBE": 2.15}, "agreement": "The 2 methods with dispersion agree on the sign, and span 0.29 eV, or 14% of r²SCAN+rVV10's value. RPBE, without dispersion, has the same sign as r²SCAN+rVV10."}], "notes": ["In the surface with 1 hfac on its Ru atom one hfac has a Bader charge of -1.5, so the surface has reduced it, and it's no longer a plain singly charged anion.", "In the surface with 2 hfac on its Ru atom one hfac has a Bader charge of -1.6, so the surface has reduced it, and it's no longer a plain singly charged anion.", "In rev-vdW-DF2 the atoms' moments differ much from r²SCAN+rVV10's in the starting surface.", "In RPBE the atoms' moments differ much from r²SCAN+rVV10's in the starting surface."], "states": {"about": "All of these are r²SCAN+rVV10's, unless a key names another method. An atom's number is its place in the cell, and a bonded neighbour is any atom within about 1.3 times the sum of the covalent radii. Atoms' moments are Hirshfeld's. Where a molecule has no bound empty level, its LUMO is a state of its box. A d band's centre is taken from 10 eV below the Fermi level to 5 eV above. The dipole is the whole cell's, and is positive where its positive end is on top. Numbers differ from state to state. Positions are those of the reacting atom, its ligands and their bonded neighbours, or of the atoms around a vacancy, with the vacuum along +z.", "each": [{"state": "the starting surface", "formula": "Ru₇₆", "bonded_neighbours_Å": {"Ru76": "Ru69 2.41, Ru64 2.41, Ru68 2.41"}, "bonds_that_tie_it_to_the_surface_Å": {"Ru76": [2.41, 2.41, 2.41]}, "bader_charges_e": {"Ru76": 0.0}, "moments_muB": {"cell": 2.05, "Ru76": 1.57}, "work_function_eV": 4.77, "d_band_centres_from_the_fermi_level_eV": {"Ru76": -1.47}, "dipole_e_Å": 0.26, "positions_Å": "Ru64 10.79 4.57 10.15; Ru68 9.35 7.06 10.15; Ru69 12.23 7.06 10.15; Ru76 10.79 6.23 11.90"}, {"state": "the surface with 1 hfac on its Ru atom", "formula": "Ru₇₆C₅HO₂F₆", "other_starts_relaxed_by_dft_lie_higher_by_eV": [0.0, 0.07, 0.28, 0.28, 0.35], "bonded_neighbours_Å": {"Ru76": "O89 1.92, Ru68 2.25, Ru69 2.40, Ru64 2.66"}, "bonds_that_tie_it_to_the_surface_Å": {"Ru76": [2.25, 2.4, 2.66]}, "ligands'_bonds_to_metal_atoms_Å": ["hfac: O77–Ru60 2.24, O77–Ru64 2.26, C78–Ru59 2.11, C84–Ru63 2.22, O89–Ru76 1.92"], "rise_from_its_starting_place_Å": -0.02, "bader_charges_e": {"Ru76": 0.35, "O77": -1.05, "O89": -1.05, "sum over the ligands": -1.49}, "work_function_eV": 5.11, "d_band_centres_from_the_fermi_level_eV": {"Ru76": -1.55}, "dipole_e_Å": -0.01}, {"state": "the surface with 2 hfac on its Ru atom", "formula": "Ru₇₆C₁₀H₂O₄F₁₂", "other_starts_relaxed_by_dft_lie_higher_by_eV": [0.0, 0.0, 0.05], "bonded_neighbours_Å": {"Ru76": "O91 2.04, O77 2.05, O103 2.08, O89 2.08, Ru64 2.53, Ru68 2.56, Ru69 3.11"}, "bonds_that_tie_it_to_the_surface_Å": {"Ru76": [2.53, 2.56, 3.11]}, "ligands'_bonds_to_metal_atoms_Å": ["hfac: O77–Ru63 2.24, O77–Ru76 2.05, C78–Ru67 2.22, C83–Ru67 2.30, C84–Ru72 2.18, O89–Ru68 2.13, O89–Ru76 2.08", "hfac: O91–Ru69 2.24, O91–Ru76 2.04, C92–Ru65 2.23, C97–Ru65 2.27, C98–Ru60 2.18, O103–Ru64 2.13, O103–Ru76 2.08"], "rise_from_its_starting_place_Å": 0.3, "bader_charges_e": {"Ru76": 1.03, "O77": -1.08, "O89": -1.06, "O91": -1.09, "O103": -1.06, "sum over the ligands": -3.19}, "moments_muB": {"cell": 1.26, "Ru76": 0.87, "O77": 0.04, "O89": 0.01, "O91": 0.04, "O103": 0.01}, "work_function_eV": 5.1, "d_band_centres_from_the_fermi_level_eV": {"Ru76": -1.36}, "dipole_e_Å": 0.02, "positions_Å": "Ru60 12.12 2.36 10.13; Ru63 8.07 4.68 10.13; Ru64 10.72 4.58 10.08; Ru65 13.53 4.67 10.20; Ru67 6.72 6.98 10.19; Ru68 9.49 7.07 10.06; Ru69 12.18 6.98 10.13; Ru72 8.09 9.31 10.14; Ru76 10.16 5.84 12.20; O77 8.17 5.37 12.26; C78 7.17 6.32 12.26; C79 6.01 5.79 13.08; F80 5.56 4.59 12.60; F81 6.37 5.57 14.34; F82 4.94 6.61 13.09; C83 7.31 7.75 12.28; C84 8.52 8.56 12.14; C85 8.65 9.62 13.22; F86 8.90 9.06 14.42; F87 7.54 10.36 13.34; F88 9.68 10.46 12.98; O89 9.73 7.87 12.02; H90 6.47 8.27 12.72; O91 12.14 6.30 12.27; C92 13.13 5.35 12.28; C93 14.30 5.89 13.08; F94 13.95 6.10 14.36; F95 14.72 7.10 12.60; F96 15.37 5.07 13.08; C97 12.99 3.93 12.27; C98 11.78 3.11 12.15; C99 11.66 2.06 13.24; F100 10.62 1.22 13.03; F101 11.45 2.62 14.45; F102 12.77 1.31 13.34; O103 10.56 3.80 12.05; H104 13.84 3.40 12.69"}, {"state": "Hhfac", "formula": "C₅H₂O₂F₆", "bonded_neighbours_Å": {"H1": "O14 1.01"}, "bader_charges_e": {"H1": 0.65, "O14": -1.16}}, {"state": "H₂", "formula": "H₂", "bonded_neighbours_Å": {"H1": "H2 0.74"}, "bader_charges_e": {"H1": 0.0, "H2": 0.0}}, {"state": "the surface without its Ru atom", "formula": "Ru₇₅", "work_function_eV": 5.07, "dipole_e_Å": 0.0}, {"state": "Ru(hfac)₂", "formula": "RuC₁₀H₂O₄F₁₂", "other_starts_relaxed_by_dft_lie_higher_by_eV": [0.64, 1.14], "bonded_neighbours_Å": {"Ru1": "O2 1.96, O28 1.96, O16 1.96, O14 1.96"}, "bader_charges_e": {"Ru1": 1.34, "O2": -1.13, "O14": -1.13, "O16": -1.13, "O28": -1.13}, "moments_muB": {"molecule": 2.0, "Ru1": 1.76}, "homo_lumo_gap_eV": {"r²SCAN+rVV10": 0.99}, "positions_Å": "Ru1 10.49 10.00 11.01; O2 8.94 11.18 11.20; C3 8.21 11.33 12.24; C4 7.08 12.33 12.02; F5 7.57 13.54 11.72; F6 6.31 12.46 13.11; F7 6.30 11.94 11.01; C8 8.36 10.70 13.46; C9 9.38 9.78 13.69; C10 9.52 9.11 15.06; F11 8.56 9.50 15.91; F12 10.71 9.40 15.60; F13 9.43 7.78 14.93; O14 10.27 9.41 12.87; H15 7.67 10.92 14.26; O16 10.71 10.59 9.15; C17 11.59 10.21 8.32; C18 11.45 10.88 6.96; F19 10.26 10.60 6.42; F20 12.40 10.48 6.10; F21 11.55 12.21 7.08; C22 12.61 9.29 8.55; C23 12.77 8.66 9.78; C24 13.90 7.66 9.99; F25 14.70 8.07 10.98; F26 14.64 7.50 8.89; F27 13.40 6.47 10.33; O28 12.05 8.83 10.82; H29 13.30 9.06 7.75"}]}, "notes_on_the_results": {"doubts": ["The program warned of the electronic state or energy of the surface with 1 hfac on its Ru atom (unconfirmed state)."]}, "run_times": ["r²SCAN+rVV10 relaxation in our DFT code, with the learned potential PET-MAD choosing the steps, 11 runs (76 to 104 atoms): 628 to 2,792 s each on 32 vCPUs (AMD EPYC).", "r²SCAN+rVV10 single point in our DFT code, with a search for lower electronic states, 11 runs (76 to 104 atoms): 625 to 2,823 s each on 32 vCPUs (AMD EPYC).", "rev-vdW-DF2 single point in our DFT code, with a search for lower electronic states, 2 runs (76 to 104 atoms): 270 to 449 s each on 32 vCPUs (AMD EPYC).", "RPBE single point in our DFT code, with a search for lower electronic states, 2 runs (76 to 104 atoms): 282 to 485 s each on 32 vCPUs (AMD EPYC).", "search for low forms with the learned potential PET-MAD and D3(BJ), 3 runs (75 to 104 atoms): 1,035 to 2,976 s each on 16 vCPUs (AMD EPYC).", "anneals by molecular dynamics, and relaxations with a learned potential, and not DFT, 3 runs (75 to 104 atoms): 57 to 162 s each on one shared H100.", "rev-vdW-DF2 single point in our DFT code, with a search for lower electronic states, 2 runs (75 to 90 atoms): 595 to 1,026 s each on 16 vCPUs (AMD EPYC).", "RPBE single point in our DFT code, with a search for lower electronic states, 2 runs (75 to 90 atoms): 503 to 930 s each on 16 vCPUs (AMD EPYC).", "search for a molecule's low forms with the learned potential OrbMol-v2, 3 runs (2 to 29 atoms): 16 to 638 s each on 8 vCPUs (AMD EPYC).", "r²SCAN+rVV10 relaxation of a molecule in our DFT code, with the learned potential OrbMol-v2 choosing the steps, 5 runs (2 to 29 atoms): 10 to 567 s each on 16 vCPUs (AMD EPYC, Intel Xeon).", "r²SCAN+rVV10 single point of a molecule in our DFT code, with a search for lower electronic states, 4 runs (15 to 29 atoms): 29 to 544 s each on 16 vCPUs (AMD EPYC, Intel Xeon).", "rev-vdW-DF2 single point of a molecule in our DFT code, with a search for lower electronic states, 2 runs (15 to 29 atoms): 20 to 147 s each on 16 vCPUs (AMD EPYC).", "RPBE single point of a molecule in our DFT code, with a search for lower electronic states, 2 runs (15 to 29 atoms): 13 to 98 s each on 16 vCPUs (AMD EPYC).", "r²SCAN+rVV10 single point of a molecule in our DFT code, with a search for lower electronic states (2 atoms): 37 s on 8 vCPUs (AMD EPYC).", "rev-vdW-DF2 single point of a molecule in our DFT code, with a search for lower electronic states (2 atoms): 16 s on 8 vCPUs (AMD EPYC).", "RPBE single point of a molecule in our DFT code, with a search for lower electronic states (2 atoms): 8 s on 8 vCPUs (AMD EPYC).", "r²SCAN+rVV10 relaxation in our DFT code, with the learned potential PET-MAD choosing the steps (75 atoms): 186 s on 16 vCPUs (AMD EPYC).", "r²SCAN+rVV10 single point in our DFT code, with a search for lower electronic states (75 atoms): 2,138 s on 16 vCPUs (AMD EPYC).", "r²SCAN+rVV10 single point of the bulk crystal in our DFT code, with a search for lower electronic states (2 atoms): 7 s on 16 vCPUs (AMD EPYC).", "rev-vdW-DF2 single point of the bulk crystal in our DFT code, with a search for lower electronic states (2 atoms): 6 s on 16 vCPUs (AMD EPYC).", "RPBE single point of the bulk crystal in our DFT code, with a search for lower electronic states (2 atoms): 5 s on 16 vCPUs (AMD EPYC)."]}